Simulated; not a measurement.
{"property": "hyperfine couplings of a paramagnetic defect, as ESR and ENDOR would see them", "host": "θ-Al₂O₃", "formula": "Al2O3", "defect": "a vacancy of O next to a vacancy of O", "symbol": "v_O–v_O", "charge": -1, "spin_S": "1/2", "lies_on": "site 1 of O's 3 kinds (3 Al at a mean 1.83 Å in the crystal) and site 3 of O's 3 kinds (3 Al at a mean 1.79 Å in the crystal)", "method": "Every coupling is calculated by DFT, and not measured, in the plane-wave PAW program VASP 6.6.1 (a patched build), with the tensors as in Szász, Hornos, Marsman and Gali (Phys. Rev. B 88, 075202). Each is under its method's name: the screened hybrid HSE06; DD-PBE0, an unscreened hybrid with a share of 1/ε∞ = 0.332 of exact exchange (with ε∞ from r²SCAN in our DFT code); the meta-GGA r²SCAN; or the GGA PBEsol. With less exact exchange a trapped carrier tends to spread further. The cell has 190 sites, on r²SCAN's lattice from our DFT code, with the Γ point alone, a cutoff of 400 eV and the PAW files Al_GW and O. The starting structure and the spin came from an earlier search over sites, shapes and spins, in r²SCAN and HSE06 in our DFT code. HSE06 relaxed it at that spin, aiming at forces under 0.05 eV/Å. Each method was then made self-consistent at that one structure and spin, from HSE06's orbitals. The contact term includes VASP's perturbative term for the core's polarisation at O, which VASP finds with a GGA's potential in every method. It leaves out the frozen core's polarisation at Al. The calculation is scalar-relativistic, with no spin–orbit coupling, and so has no g shift and no orbital term. It has no vibrations either. Nuclear spins, moments and abundances are from EasySpin's table, after Stone (IAEA INDC(NDS)-0658 and 0650).", "lab_check": "For nuclei other than transition-metal guests' own, the method passed its check against 73 measured couplings of 45 centres: HSE06's median error in a coupling's size was 7%, with 65 within 30%. DD-PBE0's was 7%, r²SCAN's 10% and PBEsol's 19%. HSE06's median error in 16 measured quadrupole couplings' sizes was 8%, and 58 of 71 centres had the point group of their source's model. Signs weren't checked, and many of the measured values were read from abstracts or from others' tables. Another 8 measured centres have no finished calculation.", "known_error": "In tests in HSE06 on a few centres, the largest coupling of the atom with the most spin changed by up to 7% in a cell twice as large (5 centres, in SiC, AlN, Si₃N₄ and HfO₂), by up to 3% with a higher cutoff and finer grids (9 centres), and by under 1% when relaxed further (10). In the first two of those tests, weaker couplings changed by up to 11% and 6%. All of those were at the Γ point. For five more centres in smaller cells of InGaZnO₄, In₂O₃ and ZnO, three of them at a mean-value point, the higher cutoff and finer grids changed none by over 4%. In narrower gaps the spin reaches further, and the errors are larger: for Se⁺ in Si, in PBEsol, 512 sites on a mesh changed the nearest Si's coupling by about 20%, and a weaker one by over a factor of two. Each PAW file was tested on a few small radicals or free ions, against all-electron X2C in PySCF in the same functional, with the coupling's operator by our own code. Each isotope below has VASP's error in a for the worst test with s-like spin, and for the worst with pure p or d spin, whose a comes from polarisation alone, where there was such a test. Those errors are percentages of the all-electron HSE06 value, and a positive one lies on the side away from zero. With p or d spin, much of r²SCAN's and PBEsol's difference from HSE06 in a is this error in the core's treatment, so b and the atoms' spins compare the functionals more fairly. The field gradients weren't tested in that way. Quadrupole couplings of B, Zn, Ga, Ge and In may be somewhat off. Searching 61 defects again, with three times the random moves, found a lower state at 7 of their 183 stable charges (4%).", "definitions": "Couplings are for H = S·A·I, with the state's whole spin S, and include the sign of the isotope's magnetic moment. The isotropic part a is the contact term. The axial part b is half of the dipolar principal value of largest size, so an axial tensor has a + 2b along its axis and a − b across it. At g = 2, 28.0 MHz splits a line by 1 mT. Vzz is the electric field gradient's principal value of largest size, and η is |Vxx − Vyy|/|Vzz|. In the methods other than HSE06, b and Vzz are from the principal values whose axes lie nearest to HSE06's. An atom's spin is the net spin, in electrons, of all the space that is nearer to it than to any other atom, so a vacancy's is shared among its neighbours. The parts by angular momentum are those within its PAW sphere, which misses much of a diffuse orbital and can take in some of a neighbour's. Places are in Å from the defect's middle. They and the axes are in the Cartesian frame of the primitive cell below. A small v is a vacancy.", "notes": ["The quadrupole coupling of Al may be somewhat too small, through its PAW file."], "structure_in_HSE06": {"in_words": "A 3-fold site of O is empty. A 3-fold site of O is empty. The two empty sites are 2.72 Å apart.", "atoms_as_element_x_y_z_spin": ["Al -1.87 -0.48 0.14 0.16", "Al 0.74 -0.75 -1.88 0.12", "Al -2.06 2.03 0.11 0.14", "Al 0.74 0.72 0.70 0.21", "Al 0.76 -2.17 0.70 0.04", "O 0.65 -0.78 2.12 0.03"]}, "spin_on_all_atoms_by_element": {"HSE06": {"Al": 0.72, "O": 0.28}, "DD-PBE0": {"Al": 0.72, "O": 0.28}, "r²SCAN": {"Al": 0.71, "O": 0.28}, "PBEsol": {"Al": 0.68, "O": 0.32}}, "isotopes": {"²⁷Al": {"I": "5/2", "γ/2π_MHz/T": 11.103, "Q_barn": 0.1466, "natural_abundance_percent": 100.0, "tests_on_radicals": {"with s-like spin": {"all_electron_a_in_HSE06_MHz": 640, "VASP's_error_percent": {"HSE06": -1, "r²SCAN": -5, "PBEsol": 0}}, "with pure p spin": {"all_electron_a_in_HSE06_MHz": -118, "VASP's_error_percent": {"HSE06": 4, "r²SCAN": 11, "PBEsol": -4}}, "VASP's_error_in_b_in_HSE06_percent": 0}}, "¹⁷O": {"I": "5/2", "γ/2π_MHz/T": -5.774, "Q_barn": -0.0256, "natural_abundance_percent": 0.038, "tests_on_radicals": {"with s-like spin": {"all_electron_a_in_HSE06_MHz": -275, "VASP's_error_percent": {"HSE06": 3, "r²SCAN": 15, "PBEsol": 6}}, "with pure p spin": {"all_electron_a_in_HSE06_MHz": -58.8, "VASP's_error_percent": {"HSE06": 5, "r²SCAN": 69, "PBEsol": 19}}, "VASP's_error_in_b_in_HSE06_percent": 2}}}, "about_the_shells": "No symmetry was imposed on the runs. The approximate point group has those of the crystal's operations that keep the nearby atoms within 0.07 Å (0.2 Å in a flexible network, if its bonds match), and the main spins and their couplings within 15%, in HSE06 or on a mesh if one was run. Spins and tensors are averaged over it, since the supercell and its k-point often have less symmetry than the defect. Where they split like nuclei by more than that, the group found is too low. A shell is the nuclei of one element that lie about as far from the defect's middle and whose principal values match within about 5% of the largest, by symmetry or by chance. Its values are their mean, and its place, neighbours and axis are those of one of them. Only the defect's own atoms, those with the most spin and the most strongly coupled are given, and none that lies nearly as close to the defect's image in the next cell. The values are for one frozen structure, whose spin can be gathered on fewer atoms than ESR finds. A real centre that hops or tunnels between like distortions shows their average, and one on another of the host's sites may differ.", "approximate_point_group": "C1", "shells": [{"nucleus": "²⁷Al", "count": 1, "role": "the one with the most spin in HSE06", "place_Å": "0.74 0.72 0.70", "neighbours": "4 O at 1.89 to 2.07 Å", "spin_on_each_atom": {"HSE06": 0.215, "DD-PBE0": 0.217, "r²SCAN": 0.214, "PBEsol": 0.194}, "spin_in_its_sphere_in_HSE06": {"s": 0.08, "p": 0.038, "d": 0.003}, "isotropic_a_MHz": {"HSE06": 764, "DD-PBE0": 780, "r²SCAN": 729, "PBEsol": 639}, "axial_b_MHz": {"HSE06": 18.2, "DD-PBE0": 19.0, "r²SCAN": 18.6, "PBEsol": 14.7}, "principal_values_in_HSE06_MHz": [801, 748, 744], "axis_of_b_in_HSE06": "0.83 0.46 0.32", "quadrupole_coupling_eQVzz/h_MHz": {"HSE06": -9.32, "DD-PBE0": -9.62, "r²SCAN": -9.14, "PBEsol": -8.11}, "η_in_HSE06": 0.76}, {"nucleus": "²⁷Al", "count": 1, "place_Å": "-2.06 2.03 0.11", "from_the_nearest_atom_with_the_most_spin_Å": 3.15, "neighbours": "3 O at 1.79 to 1.84 Å", "spin_on_each_atom": {"HSE06": 0.137, "DD-PBE0": 0.141, "r²SCAN": 0.132, "PBEsol": 0.115}, "spin_in_its_sphere_in_HSE06": {"s": 0.036, "p": 0.031, "d": 0.008}, "isotropic_a_MHz": {"HSE06": 336, "DD-PBE0": 347, "r²SCAN": 315, "PBEsol": 288}, "axial_b_MHz": {"HSE06": 17.1, "DD-PBE0": 18.1, "r²SCAN": 17.5, "PBEsol": 12.0}, "principal_values_in_HSE06_MHz": [370, 322, 316], "axis_of_b_in_HSE06": "0.21 0.98 -0.03", "quadrupole_coupling_eQVzz/h_MHz": {"HSE06": 12.3, "DD-PBE0": 12.5, "r²SCAN": 11.8, "PBEsol": 11.3}, "η_in_HSE06": 0.87}, {"nucleus": "²⁷Al", "count": 1, "place_Å": "0.74 -0.75 -1.88", "from_the_nearest_atom_with_the_most_spin_Å": 2.97, "neighbours": "3 O at 1.80 to 1.91 Å", "spin_on_each_atom": {"HSE06": 0.117, "DD-PBE0": 0.117, "r²SCAN": 0.119, "PBEsol": 0.101}, "spin_in_its_sphere_in_HSE06": {"s": 0.018, "p": 0.019, "d": 0.005}, "isotropic_a_MHz": {"HSE06": 166, "DD-PBE0": 169, "r²SCAN": 165, "PBEsol": 135}, "axial_b_MHz": {"HSE06": 10.5, "DD-PBE0": 10.8, "r²SCAN": 11.2, "PBEsol": 7.84}, "principal_values_in_HSE06_MHz": [187, 158, 153], "axis_of_b_in_HSE06": "0.75 -0.50 0.43", "quadrupole_coupling_eQVzz/h_MHz": {"HSE06": -9.47, "DD-PBE0": -9.81, "r²SCAN": -9.33, "PBEsol": -7.76}, "η_in_HSE06": 0.8}, {"nucleus": "²⁷Al", "count": 1, "place_Å": "-1.87 -0.48 0.14", "from_the_nearest_atom_with_the_most_spin_Å": 2.93, "neighbours": "3 O at 1.81 to 1.91 Å", "spin_on_each_atom": {"HSE06": 0.16, "DD-PBE0": 0.164, "r²SCAN": 0.161, "PBEsol": 0.134}, "spin_in_its_sphere_in_HSE06": {"s": 0.004, "p": 0.036, "d": 0.018}, "isotropic_a_MHz": {"HSE06": 25.3, "DD-PBE0": 26.3, "r²SCAN": 31.7, "PBEsol": 24.9}, "axial_b_MHz": {"HSE06": 16.0, "DD-PBE0": 16.6, "r²SCAN": 16.0, "PBEsol": 12.7}, "principal_values_in_HSE06_MHz": [57.4, 10.4, 8.08], "axis_of_b_in_HSE06": "0.73 -0.69 0.06", "quadrupole_coupling_eQVzz/h_MHz": {"HSE06": -11.6, "DD-PBE0": -11.8, "r²SCAN": -11.4, "PBEsol": -10.4}, "η_in_HSE06": 0.39}, {"nucleus": "¹⁷O", "count": 1, "place_Å": "-3.35 2.23 1.41", "from_the_nearest_atom_with_the_most_spin_Å": 4.42, "neighbours": "4 Al at 1.84 to 2.00 Å", "spin_on_each_atom": {"HSE06": 0.028, "DD-PBE0": 0.029, "r²SCAN": 0.028, "PBEsol": 0.025}, "spin_in_its_sphere_in_HSE06": {"s": 0.005, "p": 0.014}, "isotropic_a_MHz": {"HSE06": -42.8, "DD-PBE0": -42.7, "r²SCAN": -43.6, "PBEsol": -44.9}, "core's_part_of_a_in_HSE06_MHz": 1.83, "axial_b_MHz": {"HSE06": -3.35, "DD-PBE0": -3.49, "r²SCAN": -3.42, "PBEsol": -2.62}, "principal_values_in_HSE06_MHz": [-49.5, -39.6, -39.2], "axis_of_b_in_HSE06": "-0.54 0.62 0.57", "quadrupole_coupling_eQVzz/h_MHz": {"HSE06": -0.55, "DD-PBE0": -0.54, "r²SCAN": -0.52, "PBEsol": -0.56}, "η_in_HSE06": 0.19}, {"nucleus": "¹⁷O", "count": 1, "place_Å": "0.65 -0.78 2.12", "from_the_nearest_atom_with_the_most_spin_Å": 2.07, "neighbours": "4 Al at 1.79 to 2.07 Å", "spin_on_each_atom": {"HSE06": 0.034, "DD-PBE0": 0.034, "r²SCAN": 0.033, "PBEsol": 0.031}, "spin_in_its_sphere_in_HSE06": {"s": 0.004, "p": 0.019}, "isotropic_a_MHz": {"HSE06": -36.6, "DD-PBE0": -38.4, "r²SCAN": -35.9, "PBEsol": -24.8}, "core's_part_of_a_in_HSE06_MHz": 2.93, "axial_b_MHz": {"HSE06": -4.56, "DD-PBE0": -4.63, "r²SCAN": -4.59, "PBEsol": -4.29}, "principal_values_in_HSE06_MHz": [-45.7, -32.3, -31.9], "axis_of_b_in_HSE06": "0.42 -0.61 0.68", "quadrupole_coupling_eQVzz/h_MHz": {"HSE06": -1.7, "DD-PBE0": -1.71, "r²SCAN": -1.67, "PBEsol": -1.56}, "η_in_HSE06": 0.22}, {"nucleus": "²⁷Al", "count": 1, "place_Å": "-2.09 -2.16 -2.70", "from_the_nearest_atom_with_the_most_spin_Å": 5.28, "neighbours": "6 O at 1.84 to 2.04 Å", "spin_on_each_atom": {"HSE06": 0.006, "DD-PBE0": 0.006, "r²SCAN": 0.007, "PBEsol": 0.008}, "spin_in_its_sphere_in_HSE06": {"s": 0.005, "p": 0.002}, "isotropic_a_MHz": {"HSE06": 43.3, "DD-PBE0": 39.4, "r²SCAN": 45.5, "PBEsol": 57.2}, "axial_b_MHz": {"HSE06": 0.55, "DD-PBE0": 0.55, "r²SCAN": 0.53, "PBEsol": 0.49}, "principal_values_in_HSE06_MHz": [44.4, 43.1, 42.4], "axis_of_b_in_HSE06": "0.57 0.64 0.52", "quadrupole_coupling_eQVzz/h_MHz": {"HSE06": 3.44, "DD-PBE0": 3.47, "r²SCAN": 3.25, "PBEsol": 3.3}, "η_in_HSE06": 0.27}, {"nucleus": "¹⁷O", "count": 1, "place_Å": "-2.42 2.22 -1.63", "from_the_nearest_atom_with_the_most_spin_Å": 4.2, "neighbours": "3 Al at 1.79 to 1.87 Å", "spin_on_each_atom": {"HSE06": 0.023, "DD-PBE0": 0.024, "r²SCAN": 0.023, "PBEsol": 0.021}, "spin_in_its_sphere_in_HSE06": {"s": 0.004, "p": 0.012}, "isotropic_a_MHz": {"HSE06": -38.5, "DD-PBE0": -38.2, "r²SCAN": -39.4, "PBEsol": -41.4}, "core's_part_of_a_in_HSE06_MHz": 1.39, "axial_b_MHz": {"HSE06": -2.9, "DD-PBE0": -3.01, "r²SCAN": -2.98, "PBEsol": -2.23}, "principal_values_in_HSE06_MHz": [-44.3, -35.8, -35.3], "axis_of_b_in_HSE06": "0.01 -0.63 0.77", "quadrupole_coupling_eQVzz/h_MHz": {"HSE06": 2.53, "DD-PBE0": 2.52, "r²SCAN": 2.39, "PBEsol": 2.37}, "η_in_HSE06": 0.04}], "agreement_between_methods": {"about": "Each is against HSE06. The overlap is 1 − Σ|s − s′|/Σ(|s| + |s′|) over all atoms, and is 1 where their spins are the same. The counts and the mean are over the shells above that have a principal value of 5 MHz or more in HSE06, and the mean is of the changes' sizes, in the principal value whose axis lies nearest to that of HSE06's largest.", "DD-PBE0": {"overlap_of_the_atoms'_spins": 0.99, "shells_with_the_same_sign_of_a": "8 of 8", "same_strongest_shell": true, "mean_change_in_the_largest_principal_value_percent": 3}, "r²SCAN": {"overlap_of_the_atoms'_spins": 0.98, "shells_with_the_same_sign_of_a": "8 of 8", "same_strongest_shell": true, "mean_change_in_the_largest_principal_value_percent": 4}, "PBEsol": {"overlap_of_the_atoms'_spins": 0.89, "shells_with_the_same_sign_of_a": "8 of 8", "same_strongest_shell": true, "mean_change_in_the_largest_principal_value_percent": 16}}, "host_crystal": {"space_group": "C2/m", "primitive_cell_Å": ["0.0000 2.9100 0.0000", "-1.3533 0.0000 5.4554", "5.9045 -1.4550 -0.0128"], "supercell_matrix": [[4, -1, 0], [1, -1, -2], [3, 2, 1]], "nearest_image_Å": 12.9}, "run_times": ["a rough start in PBEsol or PBEsol+U, an HSE06 relaxation, and the couplings in HSE06 and then in the three other methods, in VASP (188 atoms): 3,896 s on 16 vCPUs (Intel Xeon)."]}